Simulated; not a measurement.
{"material": "CuAu(101) on AlF₃(11−20) (rhombohedral trifluoride structure)", "family": "metal films on oxides and halides", "design": {"metal": "CuAu(101)", "substrate": "AlF3(11-20)"}, "interface": "CuAu(101) on AlF₃(11−20) (rhombohedral trifluoride structure)", "metal_structure": "L1₀", "model": "A clean film on a clean face, at 0 K. It is strained to a common cell with at least six of its atoms to a layer, and never to a smaller one or a multiple of that, even where the two lattices match, so it usually meets the face at many different sites. The work of adhesion is the work to part them, or twice the metal's surface energy if that is less. The contact angle follows from it by the Young–Dupré equation.", "method": "r²SCAN+rVV10 with PAW at 450 eV, in the DFT code. The learned potential PET-MAD searched for the face's reconstruction and the film's placing, and DFT relaxed the lowest that it found, with the ceramic's lower half held and the film's outer layers rigid. There is no dipole correction. Each material's crystal and surface energy, and an insulator's band edges, were calculated once beforehand, and aren't among this design's timed runs.", "check_against_measurements": {"summary": "The work of adhesion was compared with published wetting, mostly read at second hand (Harding 1970, Ogino 1973, Li 1992, Gladkikh 2015, and others). Nearly all is of liquid drops, whose works were divided by 0.78, the median ratio of the liquids' measured tensions to the calculated surface energies. On 46 pairs, changes were 0.73 J/m² off, against 0.84 for predicting none, but changes of substrate alone were no better than predicting none, and Fe, Co and Ni on silica came out about 1 J/m² too low. So the least change is supported only for a change of metal. A single contact angle, fitted to all pairs, does better, at 0.60. Pairs that reacted in the laboratory were left out, though some are allowed here, such as Ti on MgO. The angle was not scored, and the height and the barrier are unchecked. Three pairs that were found later, on Y₂O₃ and BaTiO₃, were missed by 0.4 to 0.6 J/m², and leave those figures nearly as they are. Only 16 of the listed crystals were compared, so the rest are unchecked, as are films of Sb, Bi and compounds.", "properties": {"work of adhesion": {"bar": "missed, with an error in a change of 0.73 J/m² where at most 0.45 was allowed, and 73% of signs right where 80% were needed", "least_change_taken_as_resolved": "0.8 J/m²"}}, "failed": {"a work of adhesion's change between two substrates": "an error in a change of 0.68 J/m², against a bar of 0.45 and 0.60 for predicting no change"}}, "warnings": ["The film is perfectly ordered, and none of its elements is let gather at a face. Its contact angle is only formal."], "work_of_adhesion_J_per_m2": 0.28, "work_to_part_J_per_m2": 0.28, "work_to_part_before_sides_relax_J_per_m2": 0.32, "work_to_part_by_PET_MAD_J_per_m2": 0.21, "given_back_as_sides_relax_J_per_m2": {"film": 0.01, "ceramic": 0.04}, "contact_angle_degrees": 143, "metal_surface_energy_J_per_m2": 1.41, "ceramic_surface_energy_mean_of_both_faces_J_per_m2": 1.27, "first_layer_above_highest_ceramic_atom_angstrom": 2.21, "first_layer_to_nearest_ceramic_atom": {"Au–F": {"least_angstrom": 3.02, "mean_angstrom": 3.16, "film_atoms": 8, "film_atoms_near_the_least": 8, "near_means_within_angstrom": 0.35}, "Au–Al": {"least_angstrom": 3.85, "mean_angstrom": 4.25, "film_atoms": 8, "film_atoms_near_the_least": 4, "near_means_within_angstrom": 0.35}, "Cu–F": {"least_angstrom": 2.27, "mean_angstrom": 2.95, "film_atoms": 8, "film_atoms_near_the_least": 2, "near_means_within_angstrom": 0.35}, "Cu–Al": {"least_angstrom": 3.75, "mean_angstrom": 4.28, "film_atoms": 8, "film_atoms_near_the_least": 3, "near_means_within_angstrom": 0.35}}, "in_the_top_angstrom_of_a_cell_of_the_bare_face": "3 F", "area_angstrom2": 103.9, "film_principal_strains": [0.0452, -0.0374], "angle_as_laid_between_film_shortest_in_plane_bond_and_face_shortest_repeat_degrees": 18.7, "k_mesh": [3, 2, 1], "electron_barrier_with_HSE06_edges_eV": 1.86, "ceramic_HSE06_gap_on_its_mesh_eV": 10.71, "barrier_range_over_the_middle_atoms_eV": 0.3, "barrier_definition": "The bulk's HSE06 conduction edge, lined up on the electrostatic potential at the slab's middle atoms, less the slab's r²SCAN+rVV10 Fermi level. The range is the span of those atoms' line-ups. That span is between single sites of a thin, relaxed slab, and isn't the mean's error. In 173 test designs the innermost atoms alone moved the mean by at most about 0.25 eV.", "bulk_HSE06_and_r2SCAN_edges_seconds_on_16_CPUs": 45, "crystals": ["AlF₃ is indexed in R-3c, with a = 4.802 Å, c = 12.491 Å, as DFT relaxed it. It started from the Crystallography Open Database's entry 1000467, which PET-MAD relaxed first.", "CuAu is indexed in P4/mmm, with a = 2.845 Å, c = 3.533 Å, as DFT relaxed it. It started from the Crystallography Open Database's entry 9004223, which PET-MAD relaxed first."], "structure_relaxed_by_PET_MAD": {"cell_angstrom": [[-7.217, -4.994, 0.0], [6.366, -9.988, 0.0], [0.0, 0.0, 30.099]], "elements": ["F", "F", "F", "F", "F", "F", "F", "F", "F", "Al", "Al", "Al", "Al", "Al", "Al", "F", "F", "F", "F", "F", "F", "F", "F", "F", "F", "F", "F", "F", "F", "F", "F", "F", "F", "Al", "Al", "Al", "Al", "Al", "Al", "F", "F", "F", "F", "F", "F", "F", "F", "F", "F", "F", "F", "F", "F", "F", "F", "F", "F", "Al", "Al", "Al", "Al", "Al", "Al", "F", "F", "F", "F", "F", "F", "F", "F", "F", "F", "F", "F", "F", "F", "F", "F", "F", "F", "Al", "Al", "Al", "Al", "Al", "Al", "F", "F", "F", "F", "F", "F", "F", "F", "F", "Cu", "Cu", "Cu", "Cu", "Cu", "Cu", "Cu", "Cu", "Au", "Au", "Au", "Au", "Au", "Au", "Au", "Au", "Cu", "Cu", "Cu", "Cu", "Cu", "Cu", "Cu", "Cu", "Au", "Au", "Au", "Au", "Au", "Au", "Au", "Au", "Cu", "Cu", "Cu", "Cu", "Cu", "Cu", "Cu", "Cu", "Au", "Au", "Au", "Au", "Au", "Au", "Au", "Au", "Cu", "Cu", "Cu", "Cu", "Cu", "Cu", "Cu", "Cu", "Au", "Au", "Au", "Au", "Au", "Au", "Au", "Au"], "positions_angstrom": [[-4.504, -9.116, 5.5], [-4.22, -4.122, 5.5], [2.43, -9.116, 5.5], [0.468, -0.872, 5.5], [-0.1, -10.86, 5.5], [0.184, -5.866, 5.5], [-2.302, -9.988, 6.392], [-2.018, -4.994, 6.392], [4.632, -9.988, 6.392], [-0.555, -10.045, 6.85], [-0.271, -5.051, 6.85], [0.013, -0.057, 6.85], [-4.048, -9.931, 6.85], [-3.765, -4.937, 6.85], [2.885, -9.931, 6.85], [1.449, -4.995, 7.476], [-5.485, -4.995, 7.476], [1.165, -9.989, 7.476], [-0.776, -8.458, 7.646], [-0.492, -3.464, 7.646], [-1.059, -13.452, 7.646], [-3.543, -6.525, 7.646], [3.107, -11.519, 7.646], [3.391, -6.525, 7.646], [-0.717, -6.025, 8.249], [-0.434, -1.031, 8.249], [-1.001, -11.019, 8.249], [-3.602, -8.957, 8.248], [-3.318, -3.963, 8.248], [3.332, -8.957, 8.248], [1.591, -2.497, 8.707], [1.024, -12.485, 8.707], [1.307, -7.491, 8.707], [-3.899, -7.464, 9.167], [2.751, -12.458, 9.167], [3.034, -7.464, 9.167], [-0.419, -7.519, 9.167], [-0.136, -2.525, 9.167], [-0.703, -12.513, 9.167], [-2.159, -7.491, 9.636], [-1.876, -2.497, 9.636], [4.774, -7.491, 9.636], [0.124, -3.998, 10.129], [-0.444, -13.987, 10.129], [-0.16, -8.992, 10.129], [-4.158, -5.99, 10.129], [2.492, -10.984, 10.129], [2.776, -5.99, 10.129], [-4.283, -8.446, 10.665], [-3.992, -3.448, 10.671], [2.656, -8.448, 10.668], [0.246, -1.542, 10.665], [-0.329, -11.527, 10.67], [-0.044, -6.542, 10.671], [-2.296, -9.968, 11.135], [-2.018, -4.996, 11.111], [4.632, -9.998, 11.132], [-0.558, -10.012, 11.567], [-0.278, -5.019, 11.548], [0.012, -0.027, 11.554], [-4.046, -9.961, 11.552], [-3.756, -4.968, 11.552], [2.892, -9.959, 11.563], [1.445, -5.005, 12.046], [-5.479, -4.986, 12.048], [1.167, -9.988, 12.052], [-0.84, -8.534, 12.569], [-0.588, -3.521, 12.492], [-1.143, -13.504, 12.49], [-3.444, -6.46, 12.511], [3.182, -11.44, 12.553], [3.482, -6.475, 12.48], [-0.648, -5.917, 13.129], [-0.343, -0.93, 13.13], [-0.916, -10.942, 13.146], [-3.689, -9.061, 13.124], [-3.387, -4.06, 13.128], [3.253, -9.027, 13.137], [-5.624, -7.488, 13.228], [1.038, -12.451, 13.342], [1.298, -7.532, 13.348], [-3.916, -7.469, 13.861], [2.772, -12.477, 13.906], [3.044, -7.416, 13.879], [-0.433, -7.477, 13.914], [-0.115, -2.531, 13.851], [-0.704, -12.552, 13.881], [-2.182, -7.515, 14.385], [-1.847, -2.487, 14.378], [-2.441, -12.488, 14.398], [-4.4, -6.742, 15.282], [2.336, -11.926, 15.427], [2.625, -6.491, 15.2], [0.359, -3.302, 15.25], [-0.275, -13.426, 15.236], [0.02, -7.906, 15.47], [-7.066, -4.92, 18.017], [-10.686, -7.405, 17.934], [-5.473, -7.423, 17.976], [-9.081, -9.918, 18.021], [-3.881, -9.918, 18.018], [-7.478, -12.434, 17.921], [-2.29, -12.421, 18.016], [-5.902, -14.909, 18.032], [-8.077, -7.398, 17.94], [-11.678, -9.9, 17.969], [-6.474, -9.918, 17.965], [-10.081, -12.417, 17.945], [-4.865, -12.422, 17.958], [-8.504, -14.927, 17.931], [-3.293, -14.898, 17.921], [-6.921, -17.387, 17.98], [-8.78, -6.11, 20.145], [-12.398, -8.614, 20.161], [-7.203, -8.613, 20.15], [-10.794, -11.113, 20.155], [-5.598, -11.111, 20.152], [-9.217, -13.611, 20.144], [-4.016, -13.616, 20.154], [-7.615, -16.091, 20.165], [-6.177, -6.123, 20.196], [-9.798, -8.602, 20.187], [-4.599, -8.608, 20.198], [-8.193, -11.125, 20.184], [-2.998, -11.111, 20.213], [-6.618, -13.593, 20.194], [-1.41, -13.606, 20.214], [-5.007, -16.114, 20.196], [-6.858, -4.79, 22.383], [-10.467, -7.287, 22.383], [-5.266, -7.287, 22.383], [-8.875, -9.784, 22.383], [-3.675, -9.784, 22.383], [-7.284, -12.281, 22.383], [-2.083, -12.281, 22.383], [-5.692, -14.778, 22.383], [-7.866, -7.287, 22.383], [-11.475, -9.784, 22.383], [-6.275, -9.784, 22.383], [-9.884, -12.281, 22.383], [-4.683, -12.281, 22.383], [-8.292, -14.778, 22.383], [-3.092, -14.778, 22.383], [-6.7, -17.276, 22.383], [-8.278, -5.772, 24.599], [-11.886, -8.27, 24.599], [-6.686, -8.27, 24.599], [-10.295, -10.767, 24.599], [-5.095, -10.767, 24.599], [-8.703, -13.264, 24.599], [-3.503, -13.264, 24.599], [-7.112, -15.761, 24.599], [-5.678, -5.773, 24.599], [-9.286, -8.27, 24.599], [-4.086, -8.27, 24.599], [-7.695, -10.767, 24.599], [-2.494, -10.767, 24.599], [-6.103, -13.264, 24.599], [-0.903, -13.264, 24.599], [-4.512, -15.761, 24.599]]}, "structure_relaxed_by_DFT": {"cell_angstrom": [[-7.217, -4.994, 0.0], [6.366, -9.988, 0.0], [0.0, 0.0, 30.099]], "elements": ["F", "F", "F", "F", "F", "F", "F", "F", "F", "Al", "Al", "Al", "Al", "Al", "Al", "F", "F", "F", "F", "F", "F", "F", "F", "F", "F", "F", "F", "F", "F", "F", "F", "F", "F", "Al", "Al", "Al", "Al", "Al", "Al", "F", "F", "F", "F", "F", "F", "F", "F", "F", "F", "F", "F", "F", "F", "F", "F", "F", "F", "Al", "Al", "Al", "Al", "Al", "Al", "F", "F", "F", "F", "F", "F", "F", "F", "F", "F", "F", "F", "F", "F", "F", "F", "F", "F", "Al", "Al", "Al", "Al", "Al", "Al", "F", "F", "F", "F", "F", "F", "F", "F", "F", "Cu", "Cu", "Cu", "Cu", "Cu", "Cu", "Cu", "Cu", "Au", "Au", "Au", "Au", "Au", "Au", "Au", "Au", "Cu", "Cu", "Cu", "Cu", "Cu", "Cu", "Cu", "Cu", "Au", "Au", "Au", "Au", "Au", "Au", "Au", "Au", "Cu", "Cu", "Cu", "Cu", "Cu", "Cu", "Cu", "Cu", "Au", "Au", "Au", "Au", "Au", "Au", "Au", "Au", "Cu", "Cu", "Cu", "Cu", "Cu", "Cu", "Cu", "Cu", "Au", "Au", "Au", "Au", "Au", "Au", "Au", "Au"], "positions_angstrom": [[-4.504, -9.116, 5.5], [-4.22, -4.122, 5.5], [2.43, -9.116, 5.5], [0.468, -0.872, 5.5], [-0.1, -10.86, 5.5], [0.184, -5.866, 5.5], [-2.302, -9.988, 6.392], [-2.018, -4.994, 6.392], [4.632, -9.988, 6.392], [-0.555, -10.045, 6.85], [-0.271, -5.051, 6.85], [0.013, -0.057, 6.85], [-4.048, -9.931, 6.85], [-3.765, -4.937, 6.85], [2.885, -9.931, 6.85], [1.449, -4.995, 7.476], [-5.485, -4.995, 7.476], [1.165, -9.989, 7.476], [-0.776, -8.458, 7.646], [-0.492, -3.464, 7.646], [-1.059, -13.452, 7.646], [-3.543, -6.525, 7.646], [3.107, -11.519, 7.646], [3.391, -6.525, 7.646], [-0.717, -6.025, 8.249], [-0.434, -1.031, 8.249], [-1.001, -11.019, 8.249], [-3.602, -8.957, 8.248], [-3.318, -3.963, 8.248], [3.332, -8.957, 8.248], [1.591, -2.497, 8.707], [1.024, -12.485, 8.707], [1.307, -7.491, 8.707], [-3.899, -7.464, 9.167], [2.751, -12.458, 9.167], [3.034, -7.464, 9.167], [-0.419, -7.519, 9.167], [-0.136, -2.525, 9.167], [-0.703, -12.513, 9.167], [-2.159, -7.491, 9.636], [-1.876, -2.497, 9.636], [4.774, -7.491, 9.636], [0.124, -3.998, 10.129], [-0.444, -13.987, 10.129], [-0.16, -8.992, 10.129], [-4.158, -5.99, 10.129], [2.492, -10.984, 10.129], [2.776, -5.99, 10.129], [-4.278, -8.47, 10.633], [-3.993, -3.462, 10.64], [2.65, -8.466, 10.633], [0.248, -1.518, 10.628], [-0.322, -11.511, 10.634], [-0.043, -6.526, 10.638], [-2.29, -9.97, 11.122], [-2.028, -5.009, 11.08], [4.626, -10.002, 11.112], [-0.561, -10.032, 11.602], [-0.287, -5.016, 11.555], [0.001, -0.026, 11.579], [-4.042, -9.976, 11.571], [-3.758, -4.963, 11.571], [2.897, -9.948, 11.594], [1.441, -5.014, 12.025], [-5.485, -4.97, 12.031], [1.168, -9.995, 12.039], [-0.83, -8.56, 12.597], [-0.619, -3.502, 12.419], [-1.16, -13.489, 12.456], [-3.462, -6.45, 12.505], [3.175, -11.435, 12.55], [3.49, -6.509, 12.432], [-0.662, -5.93, 13.077], [-0.355, -0.971, 13.089], [-0.913, -11.007, 13.113], [-3.686, -9.053, 13.083], [-3.39, -4.029, 13.098], [3.254, -8.986, 13.11], [-5.633, -7.482, 13.138], [1.034, -12.469, 13.42], [1.294, -7.55, 13.384], [-3.949, -7.482, 13.85], [2.79, -12.456, 13.931], [3.043, -7.367, 13.906], [-0.453, -7.455, 13.925], [-0.105, -2.584, 13.831], [-0.717, -12.621, 13.926], [-2.213, -7.49, 14.347], [-1.824, -2.525, 14.363], [-2.447, -12.484, 14.424], [-4.533, -6.75, 15.212], [2.386, -11.7, 15.351], [2.66, -6.136, 14.949], [0.395, -3.681, 14.969], [-0.347, -13.831, 15.003], [0.011, -7.794, 15.477], [-7.049, -4.885, 17.669], [-10.66, -7.381, 17.677], [-5.458, -7.379, 17.696], [-9.072, -9.878, 17.71], [-3.868, -9.899, 17.7], [-7.469, -12.391, 17.699], [-2.274, -12.391, 17.673], [-5.89, -14.885, 17.706], [-8.057, -7.356, 17.676], [-11.657, -9.85, 17.694], [-6.461, -9.876, 17.713], [-10.061, -12.394, 17.725], [-4.844, -12.41, 17.702], [-8.49, -14.916, 17.643], [-3.275, -14.856, 17.648], [-6.908, -17.349, 17.696], [-8.776, -6.071, 19.857], [-12.38, -8.579, 19.868], [-7.183, -8.576, 19.868], [-10.792, -11.07, 19.872], [-5.588, -11.085, 19.862], [-9.188, -13.612, 19.862], [-3.991, -13.602, 19.875], [-7.61, -16.061, 19.873], [-6.171, -6.078, 19.878], [-9.774, -8.567, 19.887], [-4.577, -8.581, 19.885], [-8.19, -11.09, 19.882], [-2.991, -11.098, 19.891], [-6.592, -13.576, 19.889], [-1.39, -13.574, 19.886], [-5.003, -16.081, 19.884], [-6.842, -4.76, 22.056], [-10.451, -7.257, 22.056], [-5.25, -7.257, 22.056], [-8.859, -9.754, 22.056], [-3.659, -9.754, 22.056], [-7.268, -12.251, 22.056], [-2.067, -12.251, 22.056], [-5.676, -14.748, 22.056], [-7.851, -7.257, 22.056], [-11.459, -9.754, 22.056], [-6.259, -9.754, 22.056], [-9.868, -12.252, 22.056], [-4.668, -12.252, 22.056], [-8.276, -14.748, 22.056], [-3.076, -14.748, 22.056], [-6.685, -17.246, 22.056], [-8.262, -5.743, 24.272], [-11.871, -8.24, 24.272], [-6.67, -8.24, 24.272], [-10.279, -10.737, 24.272], [-5.079, -10.737, 24.272], [-8.688, -13.234, 24.272], [-3.487, -13.234, 24.272], [-7.096, -15.731, 24.272], [-5.662, -5.743, 24.272], [-9.27, -8.24, 24.272], [-4.07, -8.24, 24.272], [-7.679, -10.737, 24.272], [-2.479, -10.737, 24.272], [-6.087, -13.234, 24.272], [-0.887, -13.234, 24.272], [-4.496, -15.731, 24.272]]}, "notes_on_the_results": {"warnings": ["The ceramic's top, from which the height is taken, is at its highest F, and 0.24 Å above the bare face's. Of the atoms in its outer 1 Å, 2 of 9 F have risen by 0.11 to 0.24 Å and 3 of 9 F have sunk by 0.24 to 0.29 Å. The rest have kept their heights within 0.1 Å."]}, "run_times": ["search of a film's placings with PET-MAD (160 atoms): 103 s on 16 vCPUs (AMD EPYC).", "r²SCAN+rVV10 relaxation of a slab, 5 runs (64 to 160 atoms): 58 to 1,329 s each on 16 vCPUs (AMD EPYC, Intel Xeon).", "r²SCAN+rVV10 levels of a slab (160 atoms): 272 s on 16 vCPUs (AMD EPYC)."]}